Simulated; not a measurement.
{"formula": "C12H12Cl2N2O3", "space_group": "P-1", "property": "effective masses", "method": {"name": "r²SCAN+rVV10 without spin–orbit coupling or phonons, as the bare bands' conductivity masses, averaged over each edge's carriers at 300 K", "program": "The DFT code and BoltzTraP2 26.3.1"}, "notes": ["A carrier's mass is the harmonic mean over directions.", "The distance to the next band is the least at one k-point, among the states within 0.1 eV of the edge.", "A density-of-states mass gives the effective density of states at 300 K, and can lie under the conductivity mass where a band isn't parabolic.", "Values are capped at 50 mₑ. A heavier mass is only rough, and the interpolation's noise can make it far too light.", "Coordinates of k are in the reciprocal axes of the conventional cell.", "The remaining notes are on the crystal's structure and ground state.", "In a crystal of molecules, the gap in r²SCAN+rVV10 was typically 35 to 45% narrower than by G₀W₀ in our tests."], "structure": {"cell": {"a": 8.481, "b": 9.352, "c": 9.811, "alpha": 118, "beta": 107.84, "gamma": 95.62}, "sites": [["C", "2i", 0.0179, 0.3535, 0.1673], ["C", "2i", 0.0369, 0.7157, 0.7517], ["C", "2i", 0.0527, 0.1854, 0.685], ["C", "2i", 0.0707, 0.3305, 0.4107], ["C", "2i", 0.1322, 0.8962, 0.3748], ["C", "2i", 0.18, 0.4703, 0.2514], ["C", "2i", 0.1919, 0.1829, 0.8175], ["C", "2i", 0.2339, 0.4471, 0.4942], ["C", "2i", 0.2882, 0.5176, 0.4137], ["C", "2i", 0.351, 0.0371, 0.3432], ["C", "2i", 0.3653, 0.0912, 0.2244], ["C", "2i", 0.3732, 0.2703, 0.8512], ["H", "2i", 0.0627, 0.6851, 0.9604], ["H", "2i", 0.1216, 0.8055, 0.5637], ["H", "2i", 0.1609, 0.8104, 0.8161], ["H", "2i", 0.3011, 0.1882, 0.2311], ["H", "2i", 0.316, 0.483, 0.6208], ["H", "2i", 0.308, 0.9848, 0.0948], ["H", "2i", 0.3849, 0.3978, 0.8759], ["H", "2i", 0.3975, 0.1434, 0.4735], ["H", "2i", 0.4138, 0.6091, 0.4765], ["H", "2i", 0.4018, 0.1974, 0.7415], ["H", "2i", 0.4214, 0.9456, 0.3432], ["H", "2i", 0.5016, 0.1402, 0.2549], ["O", "2i", 0.169, 0.9577, 0.2876], ["O", "2i", 0.1687, 0.1118, 0.8891], ["O", "2i", 0.2434, 0.9062, 0.497], ["N", "2i", 0.0075, 0.2564, 0.4854], ["N", "2i", 0.1099, 0.2573, 0.6142], ["Cl", "2i", 0.2501, 0.5587, 0.1516], ["Cl", "2i", 0.4666, 0.718, 0.9736]], "relaxed_in": "r²SCAN+rVV10", "starting_structure": "a measured one from the Crystallography Open Database"}, "values": {"electron_mass_mₑ": 36, "electron_masses_by_direction_mₑ": {"at 10° from [11−1]": 16, "at 7° from [111]": "over 50", "at 9° from [1−10]": "over 50"}, "electron_density_of_states_mass_mₑ": 17, "effective_density_of_conduction_states_at_300_K_per_cm3": 1.8e+21, "conduction_bottom_at": "Γ", "distance_to_the_next_conduction_band_eV": 0.03, "hole_mass_mₑ": 6.6, "hole_masses_by_direction_mₑ": {"at 9° from c": 2.6, "at 20° from the normal to the ac plane": 14, "normal to the bc plane": "over 50"}, "hole_density_of_states_mass_mₑ": 7.7, "effective_density_of_valence_states_at_300_K_per_cm3": 5.4e+20, "valence_top_at": "zone-boundary point k = (0.5, −0.5, 0)", "distance_to_the_next_valence_band_eV": 0.18}, "ground_state": {"method": "r²SCAN+rVV10", "program": "dft", "energy_above_hull_meV_per_atom": 325, "magnetic_order": "none"}, "notes_on_the_results": {"notes": ["The conduction band comes within 0.02 eV of its bottom at the zone-boundary point k = (0.5, −0.5, 0) too.", "Electrons, whose edge lies at Γ: 16.4 mₑ at 10° from [11−1], 57 at 7° from [111] and 250 at 9° from [1−10], with a harmonic mean of 36.3. Their band comes within 0.02 eV of that edge at the zone-boundary point k = (0.5, −0.5, 0), where the gap counts as direct. Their density-of-states mass, with all bands and valleys, is 17.1 mₑ. At the edge's own wavevector, the next band lies 0.04 eV higher. Among the states within 0.1 eV of the edge, that vertical distance falls to about 0.03 eV.", "Holes, whose edge lies at the zone-boundary point k = (0.5, −0.5, 0): 2.64 mₑ at 9° from c, 13.9 at 20° from the normal to the ac plane and 450 normal to the bc plane, with a harmonic mean of 6.63. Their density-of-states mass, with all bands and valleys, is 7.71 mₑ. At the edge's own wavevector, the next band lies 0.26 eV lower. Among the states within 0.1 eV of the edge, that vertical distance falls to about 0.18 eV.", "The remaining notes are on the crystal's structure and ground state.", "Its volume ends 8% smaller than in the measured structure from which it began. The calculation leaves out thermal and zero-point expansion."], "on_the_method": {"known_error": "We have no test on crystals of molecules or on bands as narrow as its electrons' and holes', whose masses depend strongly on the functional, and whose real carriers often hop as small polarons."}}, "run_times": {"this_property": ["r²SCAN+rVV10 single point with band energies, 5 runs (62 atoms, 3×3×3 k-mesh): from 12 s (bands at 1 k-point) to 80 s (bands at 320 k-points) on 16 vCPUs (Intel Xeon), summing to 4.2 min.", "BoltzTraP2, band interpolation and Boltzmann transport (62 atoms, 5 bands, 312 irreducible k-points): 4 s on 4 vCPUs (Intel Xeon).", "Together these used 67 vCPU-minutes."]}}